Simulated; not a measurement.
{"formula": "Sc7Ge2Te2", "space_group": "Imm2", "property": "surface energy and work function", "of": {"face": "(0 0 1)", "terminations": ["2 Sc, with Sc at 1.01 Å beneath it as cut", "Te, with 2 Sc at 0.72 Å beneath it as cut"]}, "method": {"name": "r²SCAN on a slab", "program": "dft", "known_error": "In our r²SCAN tests on four faces of Fe and Ni, work functions were 0.25 to 1.0 eV too low, and Fe's mean surface energy matched measurement; other magnets' are untested."}, "notes": ["The slab was started in the crystal's magnetic order, and no other was tried at the face.", "The surface stress is rough: in our test on one face of a metal, it went from 0.8 to 1.9 N/m with the mesh and the thickness.", "The moments are sizes, for each element's outermost atoms, however deep those lie. Each is within a sphere whose radius is about 0.4 of its atom's shortest bond, so a change in that bond at the face changes the value by that alone.", "The slab's two sides differ, so its energy and stress are their means, and any pair of numbers is in the order of the terminations.", "The slab is bare and stoichiometric. A learned potential (PET-OMat) chose its cut and starting positions, from which r²SCAN relaxed it, with its middle held. A reconstruction may have been missed, and no other thickness was tried.", "The values leave out spin–orbit coupling.", "The remaining notes are on the crystal's structure and ground state.", "r²SCAN can give a metal moments that are too large, or that the real one lacks, and can choose the wrong order."], "structure": {"cell": {"a": 4.012, "b": 13.912, "c": 8.841}, "sites": [["Sc", "2a", 0, 0, 0], ["Sc", "4d", 0, 0.1297, 0.403], ["Sc", "4d", 0, 0.3171, 0.6139], ["Sc", "4d", 0, 0.3482, 0.2426], ["Ge", "4d", 0, 0.2349, 0.9222], ["Te", "2a", 0, 0, 0.6609], ["Te", "2b", 0, 0.5, 0.7604]], "relaxed_in": "r²SCAN", "starting_structure": "a calculated one from the Alexandria database", "slab": {"atoms": 66, "thickness_A": 13.3, "surface_cell": {"a": 8.02, "b": 13.91, "gamma": 90.0}}}, "values": {"mean_surface_energy_J_per_m2": 0.96, "work_function_eV": [2.83, 3.58], "mean_tensile_surface_stress_averaged_over_directions_N_per_m": 1.5, "outer_atoms_move_out_from_slab_middle_A": [{"Sc": -0.07}, {"Te": 0.14}], "moment_within_spheres_of_topmost_atoms_μB": [{"Sc": 0.02}, {"Sc": 0.0}], "their_moment_within_spheres_in_the_crystal_μB": [{"Sc": 0.09}, {"Sc": 0.03}]}, "ground_state": {"method": "r²SCAN", "program": "dft", "energy_above_hull_meV_per_atom": 41, "magnetic_order": "antiferromagnetic"}, "notes_on_the_results": {"notes": ["The cut breaks 21.5 Sc–Sc (3.25 to 3.63 Å), 10.8 Sc–Te (2.85 to 3.05 Å) and 7.2 Sc–Ge (2.96 to 3.24 Å) bonds per nm², for the two new faces together."]}, "run_times": {"this_property": ["The learned potential PET-OMat, first guess at the structure, which DFT may not use (22 atoms): 8 s on 4 vCPUs (AMD EPYC).", "The learned potential PET-OMat, screening and relaxations of candidate slabs, 4 runs: from 50 s (at most 96 atoms, 1 face) to 5.0 min (at most 96 atoms, 12 faces) on 16 vCPUs (AMD EPYC), summing to 8.3 min.", "r²SCAN relaxation in a fixed cell, 3 runs (spin-polarised, cell with vacuum): from 6.1 min (44 atoms, 20 k-points, 5 steps) to 7.8 min (66 atoms, 15 k-points, 5 steps) on 16 vCPUs (AMD EPYC), summing to 21 min.", "r²SCAN single point, 6 runs (spin-polarised): from 5.2 min (44 atoms, 49 k-points, cell with vacuum) to 12 min (44 atoms, 42 k-points, cell with vacuum) on 16 vCPUs (AMD EPYC), summing to 41 min.", "Together these used 19 vCPU-hours.", "These runs were for 3 cuts of its faces together."]}}